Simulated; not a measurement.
{"formula": "LaPd2As2", "space_group": "I4/mmm", "property": "sound speeds, the Debye temperature, and rough estimates of the thermal conductivity", "method": {"name": "Christoffel's equation for sound, starting from the crystal as relaxed in r²SCAN", "program": "dft", "run_in": "r²SCAN", "by_quantity": ["Debye temperature, longitudinal speed of sound, transverse speed of sound: r²SCAN, from the elastic constants"], "in_general": "The elastic constants, from strained cells in the ground state's own method, give the speeds and the Debye temperature. Cahill's model gives the conductivity of a glass, and Slack's formula a rough one for the crystal, with no scattering calculated and the anharmonicity guessed from Poisson's ratio. In our test on 51 measured crystals, with r²SCAN's elastic constants, Slack's was typically off by a factor of 2.6, either way. The ground state's own program gives the stresses. Our own scripts fit the elastic constants to them, and apply the published formulas."}, "structure": {"cell": {"a": 4.338, "c": 10.406}, "sites": [["La", "2a", 0, 0, 0], ["Pd", "4d", 0, 0.5, 0.25], ["As", "4e", 0, 0, 0.3794]], "relaxed_in": "r²SCAN", "starting_structure": "a calculated one from the Materials Project"}, "values": {"longitudinal_sound_speed_of_a_polycrystal_in_km/s": 4.43, "shear_sound_speed_of_a_polycrystal_in_km/s": 2.19, "Debye_mean_of_the_sound_speeds_in_km/s": 2.45, "highest_sound_speed_in_any_direction_in_km/s": 4.64, "lowest_sound_speed_in_any_direction_in_km/s": 1.81, "acoustic_impedance_of_a_polycrystal_in_MRayl": 37.7, "Debye_temperature_from_the_elastic_constants_in_K": 270, "least_lattice_thermal_conductivity_at_300_K_by_Cahill's_model_in_W/(m_K)": 0.63, "lattice_thermal_conductivity_at_300_K_by_Slack's_formula_in_W/(m_K)": null}, "notes_on_the_results": {"notes": ["Sound, from the elastic constants by the DFT code's r²SCAN: in a polycrystal 4.43 km/s lengthwise and 2.19 in shear, from a bulk modulus of 112 GPa, a shear modulus of 40.9 GPa and a density of 8.51 g/cm³. Its acoustic impedance is 37.7 MRayl.", "The three waves' speeds in km/s are 4.49, 2.47 and 1.84 along a; 4.30, 2.47 and 2.47 along c. Over all directions they range from 1.81 to 4.64.", "Debye temperature: 270 K, from a mean speed of 2.45 km/s, which is over the single crystal's directions and weights the slowest waves most.", "Cahill's model gives 0.63 W/(m K) at 300 K for the conductivity that its lattice would have as a glass, which is roughly the least that it could have.", "In r²SCAN it is a metal, whose electrons carry and scatter heat, so Slack's estimate is left out."]}, "run_times": {"this_calculation": ["r²SCAN relaxation in a fixed cell for the elastic constants, 2 runs (5 atoms, 16×16×16 k-mesh): 71 s (5 steps) and 97 s (7 steps) on one H100 GPU.", "r²SCAN relaxation in a fixed cell for the elastic constants, 2 runs (5 atoms, 16×16×16 k-mesh, 3 steps): 1.9 to 2.9 min each on 4 vCPUs.", "Together these used 19 vCPU-minutes and 2.8 min of an H100."]}}